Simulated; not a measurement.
{"formula": "CsSbS2", "space_group": "P2_1/c", "property": "the gap and the moments in a hybrid functional", "method": {"name": "a hybrid functional, starting from the crystal as relaxed in r²SCAN+rVV10", "program": "dft", "settings": {"hybrid": "r2SCAN0"}, "run_in": "r²SCAN0", "as_run": ["The DFT code calculated the crystal as relaxed in r²SCAN+rVV10, with no atom moved, in r²SCAN0, which has 25% exact exchange at every range, with the rest of exchange and correlation from r²SCAN."], "in_general": "Bands and any moments are made self-consistent in the hybrid from the ground state's magnetic order, with atoms held and without spin–orbit coupling. The less a crystal screens, the more exact exchange it needs. In our tests against 125 nonmagnetic solids' measured gaps, HSE06 was mostly nearer where PBE0 gave under 5 eV, which averaged 0.5 too wide. PBE0 was nearer above. Beyond 6.5 eV both fell short. The DFT code gives the levels and the moments, and our own scripts find the band edges among them."}, "notes": ["The DFT code calculated the crystal as relaxed in r²SCAN+rVV10, with no atom moved, in r²SCAN0, which has 25% exact exchange at every range, with the rest of exchange and correlation from r²SCAN."], "structure": {"cell": {"a": 7.539, "b": 9.802, "c": 7.121, "beta": 102.32}, "sites": [["Cs", "4e", 0.1564, 0.0688, 0.2896], ["Sb", "4e", 0.4059, 0.6675, 0.3617], ["S", "4e", 0.1849, 0.7452, 0.547], ["S", "4e", 0.3174, 0.0655, 0.8019]], "relaxed_in": "r²SCAN+rVV10", "starting_structure": "a measured one from the Crystallography Open Database"}, "values": {"band_gap_by_r²SCAN0_in_eV": 3.51}, "notes_on_the_results": {"notes": ["Band gap (r²SCAN0): 3.51 eV, indirect, from a point near k = (0.05, 0, 0.34) to a point near k = (0.33, 0, 0). The least direct gap is 3.66 eV, at a point near k = (0.5, 0.25, 0). r²SCAN+rVV10's own gap is 2.15 eV, and its least direct gap is 2.33 eV. Here k is in the reciprocal axes of the conventional cell."]}, "run_times": {"this_calculation": ["r²SCAN0 single point with band energies (16 atoms, 20 k-points, bands at 10 k-points): 51 s on 16 vCPUs (Intel Xeon)."]}}